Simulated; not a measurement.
{"formula": "BiIn2SbO8", "space_group": "Cmmm", "property": "elastic stiffness", "method": {"name": "r²SCAN, from the stresses under strains of about 1% with the atoms relaxed, at 0 K", "program": "dft", "known_error": "In our tests of r²SCAN on semiconductors and insulators without moments, the bulk modulus was typically 6% from the measured one (167 crystals), and the shear modulus 4%, mostly too high (57). The strained cells have tetrahedra with Blöchl's correction."}, "notes": ["The constants are the independent ones, in Voigt's notation, with x along a and y in the plane of a and b.", "The first three moduli are a polycrystal's, as Hill's means of Reuss's and Voigt's bounds, and they give the sound speeds and the Debye temperature. The hydrostatic bulk modulus is a single crystal's, in the limit of zero pressure. The minimum conductivity is Cahill's estimate of what vibrations alone would carry in the same solid fully disordered, at high temperature, and isn't the crystal's.", "An elastically stable crystal can still have unstable vibrations.", "The values leave out spin–orbit coupling.", "The remaining notes are on the crystal's structure and ground state.", "The gap of an oxide of Zn, Cd, In or tetravalent Sn in r²SCAN is often half the real one."], "caution": "Some of these results are doubtful; see the notes after them.", "values": {"bulk_modulus_GPa": 172, "shear_modulus_GPa": 74.8, "young_modulus_GPa": 196, "poisson_ratio": 0.31, "elastically_stable": true, "elastic_constants_GPa": {"C11": 409, "C12": 20.7, "C13": 140, "C22": 270, "C23": 121, "C33": 365, "C44": 62.2, "C55": 91.4, "C66": 28.2}, "density_g_per_cm3": 7.43, "hydrostatic_bulk_modulus_GPa": 166, "bulk_modulus_bounds_GPa": [166, 179], "shear_modulus_bounds_GPa": [62.2, 87.3], "universal_anisotropy_index": 2.1, "bulk_over_shear_modulus": 2.3, "young_moduli_along_x_y_z_GPa": [353, 228, 270], "linear_compressibilities_along_x_y_z_per_TPa": [1.96, 3.13, 0.95], "longitudinal_sound_speed_km_per_s": 6.05, "transverse_sound_speed_km_per_s": 3.17, "mean_sound_speed_km_per_s": 3.55, "debye_temperature_K": 451, "minimum_lattice_thermal_conductivity_W_per_m_K": 1.3}, "structure": {"cell": {"a": 6.72, "b": 6.997, "c": 6.54}, "sites": [["Bi", "2a", 0, 0, 0], ["In", "4l", 0, 0.5, 0.2563], ["Sb", "2d", 0, 0, 0.5], ["O", "4g", 0.3039, 0, 0], ["O", "4h", 0.2911, 0, 0.5], ["O", "8n", 0, 0.1865, 0.2625]], "relaxed_in": "r²SCAN", "starting_structure": "a calculated one from the Alexandria database"}, "ground_state": {"method": "r²SCAN", "program": "dft", "energy_above_hull_meV_per_atom": 31, "magnetic_order": "none"}, "notes_on_the_results": {"notes": ["The crystal is so anisotropic that its polycrystal's shear modulus, and what follows from that, is only a rough guide."]}, "run_times": {"this_property": ["r²SCAN relaxation in a fixed cell for the elastic constants, 6 runs (12 atoms, 2,156 k-points): from 32 s (4 steps) to 40 s (5 steps) on 16 vCPUs (AMD EPYC), summing to 3.5 min."]}}